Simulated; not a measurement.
{"material": "Ni(001) on MgO(001) (rock salt structure)", "family": "metal films on oxides and halides", "design": {"metal": "Ni(001)", "substrate": "MgO(001)"}, "interface": "Ni(001) on MgO(001) (rock salt structure)", "metal_structure": "fcc", "model": "A clean film on a clean face, at 0 K. It is strained to a common cell with at least six of its atoms to a layer, and never to a smaller one or a multiple of that, even where the two lattices match, so it usually meets the face at many different sites. The work of adhesion is the work to part them, or twice the metal's surface energy if that is less. The contact angle follows from it by the Young–Dupré equation.", "method": "r²SCAN+rVV10 with PAW at 450 eV, in the DFT code. The learned potential PET-MAD searched for the face's reconstruction and the film's placing, and DFT relaxed the lowest that it found, with the ceramic's lower half held and the film's outer layers rigid. There is no dipole correction. Each material's crystal and surface energy, and an insulator's band edges, were calculated once beforehand, and aren't among this design's timed runs.", "check_against_measurements": {"summary": "The work of adhesion was compared with published wetting, mostly read at second hand (Harding 1970, Ogino 1973, Li 1992, Gladkikh 2015, and others). Nearly all is of liquid drops, whose works were divided by 0.78, the median ratio of the liquids' measured tensions to the calculated surface energies. On 46 pairs, changes were 0.73 J/m² off, against 0.84 for predicting none, but changes of substrate alone were no better than predicting none, and Fe, Co and Ni on silica came out about 1 J/m² too low. So the least change is supported only for a change of metal. A single contact angle, fitted to all pairs, does better, at 0.60. Pairs that reacted in the laboratory were left out, though some are allowed here, such as Ti on MgO. The angle was not scored, and the height and the barrier are unchecked. Three pairs that were found later, on Y₂O₃ and BaTiO₃, were missed by 0.4 to 0.6 J/m², and leave those figures nearly as they are. Only 16 of the listed crystals were compared, so the rest are unchecked, as are films of Sb, Bi and compounds.", "properties": {"work of adhesion": {"bar": "missed, with an error in a change of 0.73 J/m² where at most 0.45 was allowed, and 73% of signs right where 80% were needed", "least_change_taken_as_resolved": "0.8 J/m²"}}, "failed": {"a work of adhesion's change between two substrates": "an error in a change of 0.68 J/m², against a bar of 0.45 and 0.60 for predicting no change"}}, "warnings": ["The pair was screened for reactions by a potential with no spin, which can miss this metal's."], "work_of_adhesion_J_per_m2": 1.06, "work_to_part_J_per_m2": 1.06, "work_to_part_before_sides_relax_J_per_m2": 1.37, "work_to_part_by_PET_MAD_J_per_m2": 0.66, "given_back_as_sides_relax_J_per_m2": {"film": 0.23, "ceramic": 0.08}, "contact_angle_degrees": 130, "metal_surface_energy_J_per_m2": 2.91, "ceramic_surface_energy_mean_of_both_faces_J_per_m2": 1.26, "first_layer_above_highest_ceramic_atom_angstrom": 2.35, "first_layer_to_nearest_ceramic_atom": {"Ni–O": {"least_angstrom": 2.15, "mean_angstrom": 2.71, "film_atoms": 13, "film_atoms_near_the_least": 4, "near_means_within_angstrom": 0.35}, "Ni–Mg": {"least_angstrom": 2.6, "mean_angstrom": 2.76, "film_atoms": 13, "film_atoms_near_the_least": 13, "near_means_within_angstrom": 0.35}}, "in_the_top_angstrom_of_a_cell_of_the_bare_face": "1 O and 1 Mg", "area_angstrom2": 79.2, "film_principal_strains": [0.007, 0.007], "angle_as_laid_between_film_shortest_in_plane_bond_and_face_shortest_repeat_degrees": 33.7, "k_mesh": [3, 3, 1], "electron_barrier_with_HSE06_edges_eV": 3.33, "ceramic_HSE06_gap_on_its_mesh_eV": 6.61, "barrier_range_over_the_middle_atoms_eV": 0.3, "barrier_definition": "The bulk's HSE06 conduction edge, lined up on the electrostatic potential at the slab's middle atoms, less the slab's r²SCAN+rVV10 Fermi level. The range is the span of those atoms' line-ups. That span is between single sites of a thin, relaxed slab, and isn't the mean's error. In 173 test designs the innermost atoms alone moved the mean by at most about 0.25 eV.", "bulk_HSE06_and_r2SCAN_edges_seconds_on_16_CPUs": 3, "structure_relaxed_by_PET_MAD": {"cell_angstrom": [[8.899, 0.0, 0.0], [0.0, 8.899, 0.0], [0.0, 0.0, 24.935]], "elements": ["O", "O", "O", "O", "O", "O", "O", "O", "O", "Mg", "Mg", "Mg", "Mg", "Mg", "Mg", "Mg", "Mg", "Mg", "O", "O", "O", "O", "O", "O", "O", "O", "O", "Mg", "Mg", "Mg", "Mg", "Mg", "Mg", "Mg", "Mg", "Mg", "O", "O", "O", "O", "O", "O", "O", "O", "O", "Mg", "Mg", "Mg", "Mg", "Mg", "Mg", "Mg", "Mg", "Mg", "O", "O", "O", "O", "O", "O", "O", "O", "O", "Mg", "Mg", "Mg", "Mg", "Mg", "Mg", "Mg", "Mg", "Mg", "Ni", "Ni", "Ni", "Ni", "Ni", "Ni", "Ni", "Ni", "Ni", "Ni", "Ni", "Ni", "Ni", "Ni", "Ni", "Ni", "Ni", "Ni", "Ni", "Ni", "Ni", "Ni", "Ni", "Ni", "Ni", "Ni", "Ni", "Ni", "Ni", "Ni", "Ni", "Ni", "Ni", "Ni", "Ni", "Ni", "Ni", "Ni", "Ni", "Ni", "Ni", "Ni", "Ni", "Ni", "Ni", "Ni", "Ni", "Ni", "Ni", "Ni", "Ni", "Ni"], "positions_angstrom": [[1.483, 1.483, 5.5], [1.483, 4.45, 5.5], [1.483, 7.416, 5.5], [4.45, 1.483, 5.5], [4.45, 4.45, 5.5], [4.45, 7.416, 5.5], [7.416, 1.483, 5.5], [7.416, 4.45, 5.5], [7.416, 7.416, 5.5], [0.0, 8.899, 5.54], [0.0, 2.966, 5.54], [0.0, 5.933, 5.54], [2.966, 8.899, 5.54], [2.966, 2.966, 5.54], [2.966, 5.933, 5.54], [5.933, 8.899, 5.54], [5.933, 2.966, 5.54], [5.933, 5.933, 5.54], [0.0, 0.0, 7.622], [0.0, 2.966, 7.622], [0.0, 5.933, 7.622], [2.966, 0.0, 7.622], [2.966, 2.966, 7.622], [2.966, 5.933, 7.622], [5.933, 0.0, 7.622], [5.933, 2.966, 7.622], [5.933, 5.933, 7.622], [1.483, 1.483, 7.622], [1.483, 4.45, 7.622], [1.483, 7.416, 7.622], [4.45, 1.483, 7.622], [4.45, 4.45, 7.622], [4.45, 7.416, 7.622], [7.416, 1.483, 7.622], [7.416, 4.45, 7.622], [7.416, 7.416, 7.622], [1.485, 1.484, 9.8], [1.478, 4.423, 9.735], [1.491, 7.444, 9.735], [4.424, 1.49, 9.736], [4.436, 4.442, 9.706], [4.443, 7.432, 9.706], [7.444, 1.477, 9.735], [7.425, 4.435, 9.706], [7.432, 7.424, 9.706], [0.002, -0.011, 9.737], [-0.01, 2.966, 9.736], [-0.007, 5.929, 9.719], [2.979, 0.001, 9.736], [2.967, 2.978, 9.737], [2.975, 5.937, 9.719], [5.938, -0.008, 9.719], [5.93, 2.975, 9.719], [5.934, 5.933, 9.714], [8.924, -0.053, 11.966], [8.849, 2.945, 11.968], [8.891, 5.915, 11.751], [3.023, 0.023, 11.971], [2.947, 3.021, 11.97], [2.981, 5.952, 11.751], [5.954, -0.01, 11.752], [5.918, 2.979, 11.752], [5.936, 5.934, 11.747], [1.486, 1.484, 11.933], [1.486, 4.5, 11.868], [1.484, 7.364, 11.868], [4.504, 1.484, 11.868], [4.481, 4.469, 11.867], [4.47, 7.388, 11.867], [7.369, 1.484, 11.866], [7.4, 4.478, 11.867], [7.391, 7.398, 11.866], [15.828, 9.72, 14.406], [10.386, 10.388, 14.476], [8.459, 11.791, 14.056], [13.841, 11.056, 14.405], [11.79, 12.317, 14.057], [9.716, 13.844, 14.404], [7.651, 15.175, 14.38], [15.173, 13.121, 14.38], [13.119, 14.499, 14.379], [11.052, 15.829, 14.406], [8.982, 8.459, 14.058], [14.495, 16.556, 14.379], [12.313, 8.981, 14.055], [7.338, 8.005, 15.989], [10.712, 8.661, 15.982], [8.658, 10.06, 15.982], [14.105, 9.349, 15.996], [12.111, 10.716, 15.982], [10.056, 12.115, 15.982], [8.002, 13.433, 15.988], [15.563, 11.427, 15.996], [13.431, 12.771, 15.989], [11.424, 14.107, 15.996], [9.345, 15.566, 15.996], [14.834, 14.838, 15.999], [12.768, 16.241, 15.989], [15.861, 9.703, 17.702], [10.385, 10.387, 17.702], [8.331, 11.756, 17.702], [13.808, 11.072, 17.702], [11.754, 12.441, 17.702], [9.7, 13.81, 17.702], [7.646, 15.179, 17.702], [15.177, 13.126, 17.702], [13.123, 14.495, 17.702], [11.069, 15.864, 17.702], [9.016, 8.334, 17.702], [14.492, 16.548, 17.702], [12.438, 9.018, 17.702], [7.304, 7.991, 19.435], [10.727, 8.676, 19.435], [8.673, 10.045, 19.435], [14.15, 9.36, 19.435], [12.096, 10.73, 19.435], [10.042, 12.099, 19.435], [7.989, 13.468, 19.435], [15.519, 11.414, 19.435], [13.465, 12.783, 19.435], [11.412, 14.152, 19.435], [9.358, 15.522, 19.435], [14.834, 14.837, 19.435], [12.781, 16.206, 19.435]]}, "structure_relaxed_by_DFT": {"cell_angstrom": [[8.899, 0.0, 0.0], [0.0, 8.899, 0.0], [0.0, 0.0, 24.935]], "elements": ["O", "O", "O", "O", "O", "O", "O", "O", "O", "Mg", "Mg", "Mg", "Mg", "Mg", "Mg", "Mg", "Mg", "Mg", "O", "O", "O", "O", "O", "O", "O", "O", "O", "Mg", "Mg", "Mg", "Mg", "Mg", "Mg", "Mg", "Mg", "Mg", "O", "O", "O", "O", "O", "O", "O", "O", "O", "Mg", "Mg", "Mg", "Mg", "Mg", "Mg", "Mg", "Mg", "Mg", "O", "O", "O", "O", "O", "O", "O", "O", "O", "Mg", "Mg", "Mg", "Mg", "Mg", "Mg", "Mg", "Mg", "Mg", "Ni", "Ni", "Ni", "Ni", "Ni", "Ni", "Ni", "Ni", "Ni", "Ni", "Ni", "Ni", "Ni", "Ni", "Ni", "Ni", "Ni", "Ni", "Ni", "Ni", "Ni", "Ni", "Ni", "Ni", "Ni", "Ni", "Ni", "Ni", "Ni", "Ni", "Ni", "Ni", "Ni", "Ni", "Ni", "Ni", "Ni", "Ni", "Ni", "Ni", "Ni", "Ni", "Ni", "Ni", "Ni", "Ni", "Ni", "Ni", "Ni", "Ni", "Ni", "Ni"], "positions_angstrom": [[1.483, 1.483, 5.5], [1.483, 4.45, 5.5], [1.483, 7.416, 5.5], [4.45, 1.483, 5.5], [4.45, 4.45, 5.5], [4.45, 7.416, 5.5], [7.416, 1.483, 5.5], [7.416, 4.45, 5.5], [7.416, 7.416, 5.5], [0.0, 8.899, 5.54], [0.0, 2.966, 5.54], [0.0, 5.933, 5.54], [2.966, 8.899, 5.54], [2.966, 2.966, 5.54], [2.966, 5.933, 5.54], [5.933, 8.899, 5.54], [5.933, 2.966, 5.54], [5.933, 5.933, 5.54], [0.0, 0.0, 7.622], [0.0, 2.966, 7.622], [0.0, 5.933, 7.622], [2.966, 0.0, 7.622], [2.966, 2.966, 7.622], [2.966, 5.933, 7.622], [5.933, 0.0, 7.622], [5.933, 2.966, 7.622], [5.933, 5.933, 7.622], [1.483, 1.483, 7.622], [1.483, 4.45, 7.622], [1.483, 7.416, 7.622], [4.45, 1.483, 7.622], [4.45, 4.45, 7.622], [4.45, 7.416, 7.622], [7.416, 1.483, 7.622], [7.416, 4.45, 7.622], [7.416, 7.416, 7.622], [1.483, 1.483, 9.787], [1.477, 4.43, 9.734], [1.489, 7.436, 9.734], [4.43, 1.489, 9.734], [4.435, 4.442, 9.708], [4.442, 7.431, 9.708], [7.436, 1.477, 9.734], [7.423, 4.435, 9.709], [7.431, 7.423, 9.708], [0.002, -0.009, 9.721], [-0.009, 2.964, 9.721], [-0.006, 5.929, 9.705], [2.976, 0.002, 9.721], [2.964, 2.976, 9.721], [2.972, 5.936, 9.704], [5.937, -0.006, 9.705], [5.929, 2.972, 9.705], [5.933, 5.933, 9.696], [8.919, -0.048, 11.934], [8.852, 2.948, 11.933], [8.887, 5.914, 11.759], [3.015, 0.02, 11.932], [2.948, 3.015, 11.932], [2.98, 5.952, 11.759], [5.952, -0.013, 11.759], [5.913, 2.979, 11.759], [5.933, 5.932, 11.734], [1.484, 1.483, 11.891], [1.479, 4.49, 11.82], [1.488, 7.375, 11.82], [4.49, 1.487, 11.819], [4.474, 4.468, 11.808], [4.469, 7.392, 11.808], [7.375, 1.479, 11.821], [7.397, 4.474, 11.808], [7.392, 7.397, 11.808], [15.841, 9.729, 14.403], [10.386, 10.388, 14.492], [8.454, 11.775, 14.044], [13.833, 11.05, 14.4], [11.773, 12.319, 14.044], [9.727, 13.834, 14.401], [7.657, 15.175, 14.357], [15.173, 13.12, 14.358], [13.116, 14.503, 14.357], [11.047, 15.843, 14.402], [8.998, 8.456, 14.042], [14.501, 16.559, 14.356], [12.318, 9.001, 14.045], [7.342, 8.0, 15.988], [10.72, 8.66, 15.99], [8.658, 10.055, 15.99], [14.109, 9.354, 16.002], [12.116, 10.723, 15.99], [10.053, 12.118, 15.99], [7.998, 13.434, 15.988], [15.563, 11.426, 16.002], [13.432, 12.778, 15.988], [11.423, 14.112, 16.003], [9.351, 15.566, 16.002], [14.837, 14.84, 15.974], [12.776, 16.244, 15.988], [15.863, 9.704, 17.739], [10.387, 10.389, 17.739], [8.333, 11.758, 17.739], [13.81, 11.074, 17.739], [11.756, 12.443, 17.739], [9.702, 13.812, 17.739], [7.648, 15.181, 17.739], [15.179, 13.127, 17.739], [13.125, 14.496, 17.739], [11.071, 15.866, 17.739], [9.018, 8.335, 17.739], [14.494, 16.55, 17.739], [12.44, 9.02, 17.739], [7.306, 7.993, 19.472], [10.729, 8.678, 19.472], [8.675, 10.047, 19.472], [14.152, 9.362, 19.472], [12.098, 10.731, 19.472], [10.044, 12.1, 19.472], [7.991, 13.47, 19.472], [15.521, 11.416, 19.472], [13.467, 12.785, 19.472], [11.414, 14.154, 19.472], [9.36, 15.523, 19.472], [14.836, 14.839, 19.472], [12.783, 16.208, 19.472]]}, "run_times": ["search of a film's placings with PET-MAD (124 atoms): 95 s on 16 vCPUs (AMD EPYC).", "r²SCAN+rVV10 relaxation of a slab (124 atoms): 357 s on 60 vCPUs (AMD EPYC).", "r²SCAN+rVV10 relaxation of a slab, 4 runs (52 to 72 atoms): 53 to 981 s each on 16 vCPUs (AMD EPYC, Intel Xeon).", "r²SCAN+rVV10 levels of a slab (124 atoms): 107 s on 60 vCPUs (AMD EPYC)."]}